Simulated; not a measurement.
{"formula": "LaCuI", "space_group": "P-3m1", "property": "band gap", "method": {"name": "HSE06, without phonons or spin–orbit coupling", "program": "dft", "known_error": "In our tests HSE06 closed several narrow gaps, of up to 0.3 eV, and an optical one of 0.75 eV. A zero can also be false where the real crystal has a lower symmetry."}, "notes": ["The calculation keeps the crystal's symmetry, so it could miss a gap that needs orbitals or charges to order, or atoms to pair.", "The remaining notes are on the crystal's structure and ground state.", "r²SCAN binds monovalent Cu in halides too weakly against divalent Cu and the metal, by 0.3 to 0.5 eV for each Cu atom in our tests against measurement. So it makes the real CuCl, CuBr and CuI unstable, and halides with less Cu too stable."], "values": {"band_gap_eV": 0.0, "band_gap_with_spin_orbit_eV": null}, "structure": {"cell": {"a": 4.223, "c": 11.838}, "sites": [["La", "2c", 0, 0, 0.1682], ["Cu", "2d", "1/3", "2/3", 0.0022], ["I", "2d", "1/3", "2/3", 0.6438]], "relaxed_in": "r²SCAN+rVV10", "starting_structure": "a calculated one from the Alexandria database"}, "ground_state": {"method": "r²SCAN+rVV10", "program": "dft", "energy_above_hull_meV_per_atom": 33, "band_gap_eV": 0.0, "band_gap_with_spin_orbit_eV": 0.0, "magnetic_order": "none"}, "notes_on_the_results": {"notes": ["HSE06 with spin–orbit coupling wasn't run, since so plain a metal would have no gap with it either."]}, "run_times": {"this_property": ["HSE06 single point with band energies (6 atoms, 144 k-points, bands at 9 k-points): 49 s on 16 vCPUs (Intel Xeon).", "HSE06 single point (6 atoms, 144 k-points): 11 s on 16 vCPUs (AMD EPYC 9R45).", "Together these used 16 vCPU-minutes."]}}